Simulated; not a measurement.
{"formula": "Mg5Hf3", "space_group": "P4/mmm", "property": "relaxed structure and formation energy", "method": {"name": "r²SCAN", "program": "dft", "known_error": "On alloys and other crystals with few anions or none in our tests, it missed measured formation enthalpies by 0.05 eV per atom and volumes by 1.5% on average. Its competing phases and elements may have used any of our builds. Put on one zero, their energies agreed within 0.13 meV per atom in nine of ten, but about one magnetic run in fifty ended in another state."}, "notes": ["A learned potential took the relaxation's first steps, and DFT finished it. No distortion of lower symmetry was looked for, except any that an order of spins or orbitals brings, so the crystal may be unstable against one.", "The values with spin–orbit coupling rest on a further run, with no atom moved. All the others leave it out.", "The hull is built from a list of measured and predicted phases of these elements, in the same method. Most of those were relaxed by a learned potential and then loosely by DFT, which in a few left the potential's cell as it was.", "In our tests the cohesive energies of 22 transition metals missed by 0.4 eV per atom on average, and a compound carries its elements' errors in proportion.", "The states at the Fermi level are averaged over about 0.1 eV.", "A label such as Mg1 counts that element's sites, in the structure's order.", "The formation energy is relative to hcp Mg and hcp Hf.", "Our list of phases has no other structure of this formula, so none was compared."], "values": {"formation_energy_eV_per_atom": 0.023, "energy_above_hull_meV_per_atom": 28, "cohesive_energy_eV_per_atom": 3.43, "band_gap_eV": 0.0, "states_at_fermi_level_per_eV_per_atom": 0.65, "unenhanced_sommerfeld_coefficient_mJ_per_K2_per_mol_of_atoms": 1.54, "density_g_per_cm3": 6.09, "volume_Å3_per_atom": 22.4, "magnetic_order": "none", "formation_energy_with_spin_orbit_eV_per_atom": 0.023, "band_gap_with_spin_orbit_eV": 0.0, "states_at_fermi_level_with_spin_orbit_per_eV_per_atom": 0.67, "dimensions_of_bonding": 3, "is_polar": false, "nearest_neighbours_Å": {"Hf–Hf": 3.11, "Mg–Mg": 3.11}, "neighbours": {"Mg1": "12 Mg (4 at 3.11 and 8 at 3.20 Å) [cuboctahedron]", "Mg2": "8 Mg (4 at 3.11 and 4 at 3.22 Å) and 4 Hf at 3.25 Å [cuboctahedron]", "Mg3": "12 Mg (4 at 3.11, 4 at 3.20 and 4 at 3.22 Å) [cuboctahedron]", "Hf1": "12 Hf (4 at 3.11 and 8 at 3.12 Å) [cuboctahedron]", "Hf2": "8 Hf (4 at 3.11 and 4 at 3.12 Å) and 4 Mg at 3.25 Å [cuboctahedron]"}, "lowest_mixture_of_other_formulas": [{"formula": "MgHf", "space_group": "P4/nmm", "share_of_atoms": 0.75, "formation_energy_eV_per_atom": -0.007, "structure_is_from": "Alexandria"}, {"formula": "Mg", "share_of_atoms": 0.25}], "energy_above_that_mixture_meV_per_atom": 28}, "structure": {"cell": {"a": 3.108, "c": 18.547}, "sites": [["Mg", "1a", 0, 0, 0], ["Mg", "2g", 0, 0, 0.2518], ["Mg", "2h", 0.5, 0.5, 0.1252], ["Hf", "1b", 0, 0, 0.5], ["Hf", "2h", 0.5, 0.5, 0.3809]], "relaxed_in": "r²SCAN", "before_relaxation": {"source": "a calculated one from the Alexandria database", "space_group": "P4/mmm", "cell": {"a": 3.192, "c": 17.517}, "sites": [["Mg", "1a", 0, 0, 0], ["Mg", "2g", 0, 0, 0.2461], ["Mg", "2h", 0.5, 0.5, 0.1219], ["Hf", "1b", 0, 0, 0.5], ["Hf", "2h", 0.5, 0.5, 0.3761]]}}, "notes_on_the_results": {"notes": ["The relaxed crystal is itself among the listed phases, one from Alexandria.", "No lower state came from starting with parallel or opposed spins."]}, "run_times": {"relaxation_and_ground_state": ["The learned potential PET-MAD, first guess at the structure, which DFT may not use (8 atoms): 16 s on 4 vCPUs (Intel Xeon).", "r²SCAN single point, 9 runs (8 atoms): from 8 s (196 k-points, light settings) to 22 s (196 k-points, spin-polarised, light settings) on 4 vCPUs (AMD EPYC), summing to 2.3 min.", "r²SCAN single point, 4 runs (16 atoms, spin-polarised, light settings): from 12 s (128 k-points) to 15 s (100 k-points) on 16 vCPUs (AMD EPYC), summing to 53 s.", "r²SCAN relaxation (8 atoms, 200 k-points, 7 steps): 28 s on 4 vCPUs (AMD EPYC).", "r²SCAN single point with band energies (8 atoms, 324 k-points, bands at 151 k-points): 9 s on 16 vCPUs (AMD EPYC).", "r²SCAN single point with density of states (8 atoms, 98 k-points, 784-point k-mesh for the density of states): 18 s on 4 vCPUs (AMD EPYC).", "r²SCAN+SOC single point with density of states (8 atoms, 98 k-points, 784-point k-mesh for the density of states): 19 s on 16 vCPUs (AMD EPYC).", "Together these used 35 vCPU-minutes."]}}